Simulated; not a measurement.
{"formula": "KNaHfBr6", "space_group": "P-31c", "property": "Bader charges", "method": {"name": "r²SCAN+rVV10, with Bader's analysis of the density", "program": "our DFT code", "known_error": "In our tests on over 100 crystals, our DFT code's and VASP's mean charges of an element differed by 0.01 e in the median, and by about 0.3 e at most, in perchlorates, where our DFT code's match a calculation with all the electrons."}, "notes": ["A Bader charge is not an oxidation state: in a salt it's usually smaller, and in an alloy it also counts how the atoms share the space.", "Our own script averages the atoms' charges, and gives any maximum of the density on a bond between two like atoms of a non-metal or metalloid to those atoms.", "The values leave out spin–orbit coupling.", "The remaining notes are on the crystal's structure and ground state.", "The gap of a halide in r²SCAN+rVV10 is typically 25 to 35% too narrow, by our tests.", "With spin–orbit coupling a gap in r²SCAN+rVV10 is usually too narrow, so it needn't be nearer the real one than the gap without."], "structure": {"cell": {"a": 7.251, "c": 13.263}, "sites": [["K", "2b", 0, 0, 0], ["Na", "2c", "1/3", "2/3", 0.25], ["Hf", "2d", "2/3", "1/3", 0.25], ["Br", "12i", 0.0315, 0.3837, 0.635]], "relaxed_in": "r²SCAN+rVV10", "starting_structure": "a calculated one from the Alexandria database"}, "values": {"mean_charges_e": {"K": 0.86, "Na": 0.87, "Hf": 2.35, "Br": -0.68}, "mean_basin_volumes_Å3": {"K": 22.0, "Na": 9.4, "Hf": 12.5, "Br": 41.9}}, "ground_state": {"method": "r²SCAN+rVV10", "program": "our DFT code", "energy_above_hull_meV_per_atom": 28, "magnetic_order": "none"}, "notes_on_the_results": {"notes": ["The basins leave out 2% of the cell, where the density is under 0.001 electrons per bohr³."]}, "run_times": {"this_property": ["Our DFT code, r²SCAN+rVV10 single point with Bader charges (18 atoms, 75 k-points): 15 s on 16 vCPUs (Intel Xeon)."]}}